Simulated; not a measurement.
{"material": "amorphous Si₇₄Ta₁₉Y₇ oxynitride with 39% N", "family": "silicate, aluminate and oxynitride glasses", "design": {"Al": 0, "Mg": 0, "Sr": 0, "La": 0, "Y": 7, "Sc": 0, "Ta": 19, "Ti": 0, "nitrogen": 39}, "nominal_atomic_percent": {"Si": 27.17, "Ta": 6.97, "Y": 2.57, "O": 38.6, "N": 24.68}, "method": "A learned potential (a NEP fitted to r²SCAN) cooled 16 melts of about 399 atoms from 4052 K at 7 K/ps in LAMMPS. Anions were kept from pairing in the melts, and any percentage of N in the name is of the anions. The densities and neighbours are the potential's, at 300 K, over the 16 that stayed amorphous. The mean coordination counts the anions around a cation, which lie within 2.1 Å of Si, 2.6 Å of Ta and 3 Å of Y, or 0.1 Å more for nitrogen. The neighbours are counted in the same way. The rest are means over small cells, which the potential quenched faster. r²SCAN in the DFT code relaxed the atoms without spin, in a cell whose volume the potential had set, and HSE06 was run on the result. A gap lies between a cell's highest filled and lowest empty levels at Γ, so tail and defect states count. The formation energy is from the elements' crystals and O₂ and N₂ molecules, with no correction. The quench is many orders of magnitude faster than any real melt's, and the glass has no hydrogen or pores, so a deposited film may be denser or lighter. This composition may crystallise, unmix or lose nitrogen when it is really melted.", "check_against_measurements": {"summary": "This method's density was compared with 56 measurements on bulk silicate, aluminate and oxynitride glasses, of which 23 were new after the potential's last refit. It was 4% low on average and 11% low at worst, in the only glass with Ta, and a change between two glasses was off by 3.7% (root mean square). Only one glass had Ti, and every one with nitrogen also had Mg, Sr, Sc, Y or La. The number density is the same quantity over the known mean mass, so it has the same errors. No deposited film was compared, and nor was any gap, formation energy or coordination number.", "properties": {"density": {"bar": "met", "least_change_taken_as_resolved": "8%"}, "number density": {"bar": "met", "least_change_taken_as_resolved": "8%"}}}, "density_g_per_cm3": {"mean": 3.993, "standard_error": 0.018}, "atoms_per_nm3": {"mean": 74.723, "standard_error": 0.308}, "mean_coordination": {"mean": 4.36, "standard_error": 0.01}, "formation_energy_ev_per_atom": {"mean": -2.142, "standard_error": 0.007}, "r2scan_gap_ev": {"mean": 2.55, "standard_error": 0.12}, "hse06_gap_ev": {"mean": 3.469, "standard_error": 0.129}, "each_glass_density_g_per_cm3": [4.068, 3.976, 3.813, 4.042, 4.011, 4.076, 3.988, 3.936, 3.971, 3.974, 3.918, 4.07, 4.073, 4.021, 3.938, 4.022], "neighbours": {"Si": {"O": {"number": 2.159, "distance_angstrom": 1.641}, "N": {"number": 1.844, "distance_angstrom": 1.731}}, "Ta": {"O": {"number": 2.435, "distance_angstrom": 2.007}, "N": {"number": 2.648, "distance_angstrom": 2.032}}, "Y": {"O": {"number": 4.067, "distance_angstrom": 2.394}, "N": {"number": 2.104, "distance_angstrom": 2.455}}}, "small_cells": {"asked": 6, "relaxed": 6, "with_hse06": 6, "whose_relaxation_ended_early": 0, "with_crystalline_order": 0}, "run_times": ["a learned potential's quench at 7 K/ps in LAMMPS, 4 melts to a run, 4 runs (398 to 403 atoms): 3,287 to 3,495 s each on 4 vCPUs (AMD EPYC, Intel Xeon).", "a learned potential's quench of 6 small cells in LAMMPS (82 atoms): 223 s on 4 vCPUs (AMD EPYC).", "r²SCAN relaxation, 6 runs (76 to 82 atoms): 25 to 60 s each on 16 vCPUs (AMD EPYC, Intel Xeon).", "r²SCAN single point, 6 runs (76 to 82 atoms): 5 to 22 s each on 16 vCPUs (AMD EPYC, Intel Xeon).", "HSE06 single point, 6 runs (76 to 82 atoms): 12 to 19 s each on 16 vCPUs (AMD EPYC, Intel Xeon)."]}